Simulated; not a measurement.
{"formula": "BaFe2IrO6(O2)", "space_group": "P-1", "property": "surface energy and work function", "of": {"face": "(1 -1 0)", "termination": "O, with O at 1.57 Å beneath it as cut"}, "method": {"name": "r²SCAN on a slab", "program": "dft", "known_error": "In our r²SCAN tests on four faces of Fe and Ni, work functions were 0.25 to 1.0 eV too low, and Fe's mean surface energy matched measurement; other magnets' are untested."}, "notes": ["The slab was started in the crystal's magnetic order, and no other was tried at the face.", "The surface stress is rough: in our test on one face of a metal, it went from 0.8 to 1.9 N/m with the mesh and the thickness.", "The moments are sizes, for each element's outermost atoms, however deep those lie. Each is within a sphere whose radius is about 0.4 of its atom's shortest bond, so a change in that bond at the face changes the value by that alone.", "The cut isn't flat, but goes round some atoms.", "The cut breaks 8.4 Fe–O (1.91 to 1.94 Å) and 4.2 Ba–O (2.93 Å) bonds per nm², for the two new faces together.", "The slab's atoms weren't shaken in DFT, so any distortion that orders the orbitals at the face may have been missed. In our tests with a U on six faces whose ions have a choice of orbitals, shaking lowered two surface energies, by 12 and 23%.", "The slab is bare and stoichiometric. A learned potential (PET-OMat) chose its cut and starting positions, from which r²SCAN relaxed it, with its middle held. A reconstruction may have been missed, and no other thickness was tried.", "The values leave out spin–orbit coupling.", "The remaining notes are on the crystal's structure and ground state.", "Without a U, r²SCAN can turn an insulating oxide or halide with moments into a metal.", "The magnetic orders were compared without spin–orbit coupling, which is strong on Ir, and can change which is lowest.", "r²SCAN can give a metal moments that are too large, or that the real one lacks, and can choose the wrong order."], "caution": "Some of these results are doubtful; see the notes after them.", "values": {"surface_energy_J_per_m2": 0.6, "work_function_eV": 5.29, "tensile_surface_stress_averaged_over_directions_N_per_m": 0.6, "outer_atoms_move_out_from_slab_middle_A": {"O": 0.15}, "moment_within_spheres_of_topmost_atoms_μB": {"Fe": 3.43, "Ir": 0.6}, "their_moment_within_spheres_in_the_crystal_μB": {"Fe": 3.16, "Ir": 0.57}}, "structure": {"cell": {"a": 4.47, "b": 4.52, "c": 7.598, "alpha": 94.61, "beta": 90.35, "gamma": 91.75}, "sites": [["Ba", "1a", 0, 0, 0], ["Fe", "2i", 0.497, 0.483, 0.3152], ["Ir", "1b", 0, 0, 0.5], ["O", "2i", 0.209, 0.2316, 0.7007], ["O", "2i", 0.2104, 0.1857, 0.3114], ["O", "2i", 0.2944, 0.7042, 0.5004], ["O", "2i", 0.4858, 0.3826, 0.0583]], "relaxed_in": "r²SCAN", "starting_structure": "a calculated one from the Alexandria database", "slab": {"atoms": 96, "thickness_A": 12.9, "surface_cell": {"a": 7.6, "b": 12.52, "gamma": 86.4}}}, "ground_state": {"method": "r²SCAN", "program": "dft", "energy_above_hull_meV_per_atom": 151, "magnetic_order": "ferrimagnetic", "kind_of_order_is_decided_in_this_method": false}, "notes_on_the_results": {"notes": ["Relaxing moves O atoms by up to 1.0 Å, so the values are of a face that has rearranged, and may no longer end as it was cut.", "In r²SCAN+U (U = 2.5 eV on Fe) the crystal is a metal. Here it's relaxed and cut without the U, which our slabs keep only for closed shells, or for magnets with a clear gap. The slab's d or f electrons may still have settled in other orbitals than the crystal's, which isn't checked directly.", "The remaining notes are on the crystal's structure and ground state.", "The crystal's relaxation began in space group C2/m with 12 atoms in the primitive cell, and didn't keep that symmetry.", "The magnetic order is undecided, since the lowest states are too close to rank with confidence."]}, "run_times": {"this_property": ["The learned potential PET-OMat, first guess at the structure, which DFT may not use (24 atoms): 16 s on 4 vCPUs (Intel Xeon).", "The learned potential PET-OMat, screening and relaxations of candidate slabs, 4 runs: from 2.5 min (at most 96 atoms, 1 face) to 14 min (at most 96 atoms, 12 faces) on 16 vCPUs, summing to 24 min.", "r²SCAN relaxation in a fixed cell, 4 runs (spin-polarised, cell with vacuum): from 3.1 min (48 atoms, 40 k-points, 6 steps) to 5.1 min (96 atoms, 15 k-points, 8 steps) on 16 vCPUs (AMD EPYC), summing to 15 min.", "r²SCAN single point, 8 runs (spin-polarised): from 1.7 min (24 atoms, 756 k-points) to 7.5 min (96 atoms, 36 k-points, cell with vacuum) on 16 vCPUs, summing to 29 min.", "Together these used 18 vCPU-hours.", "These runs were for 4 cuts of its faces together."]}}